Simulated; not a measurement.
{"property": "migration barrier of a dopant or an impurity", "host": "Sc2O3", "host_structure": "bixbyite", "guest": "Br", "defect": "interstitial Br", "charge": -1, "unpaired_electrons": 0, "choice_of_charge": "A rough first look in r²SCAN tried the charges +1 and −1. This one was taken as the lowest of those over part of the gap. It needn't be the stable one at a given Fermi level.", "definition": "The highest point of the lowest path that was found on which the guest can travel without end in at least one direction, counted from the defect's lowest form (a form is a relaxed local minimum), at a fixed charge and spin. As for diffusion in equilibrium, the path needn't pass through that form, though a guest that starts there has to get out of it first. The guest may take a host atom's site while that atom stays beside it (within 3.3 Å for the lowest form, unless the path has a lower one, and about 4.7 Å on the way, or 0.3 Å more in the larger cell). It leaves out the energy to form the defect, and any trapping at others.", "method": "Plane-wave PAW DFT in our DFT code, on the host's r²SCAN lattice, with the supercell fixed and all atoms free. Forms were relaxed from many starts and joined by climbing-image elastic bands, in r²SCAN at 420 eV, in 80 sites with one mean-value k-point. The search then went on from its low forms and hops in 320 sites with the Γ point. In all it took 135 relaxations and 75 bands in r²SCAN. r²SCAN's barrier is from single points on the deciding structures, at 520 eV with one mean-value k-point. HSE06's adds to each of those the change from r²SCAN to HSE06 in the 80-site cell, where both relaxed the forms and the bands. HSE06 had no search of its own. The barrier has no spin polarisation. Single points at 420 eV, with the searches' k-points, then tested the lowest form and the highest saddle against r²SCAN's triplet and, if that lay under 2.5 eV above, against a start with opposite spins. Warnings about magnetism can come from those. A charged cell has a uniform background, and no correction, which would nearly cancel in a barrier. There is no zero-point, thermal, spin–orbit or added dispersion term.", "known_errors": "Against measured barriers of interstitials, r²SCAN missed 13 in covalent semiconductors, mostly silicon, by 0.11 eV on average (at worst 0.75 too low); 5 of H, Li and He in TiO₂, SnO₂ and In₂O₃ by 0.42 eV on average (at worst 1.15 too low); and 10 loosely measured ones, most in nitrides, by 0.43 eV on average (at worst 1.15 too low). HSE06 did about as well. None was of a halogen or in HfO₂, ZrO₂ or Al₂O₃, and a measured barrier can include trapping or be along a harder direction. The search can miss a lower form or path. A second one, with other random starts and twice the effort, moved 3 of 97 barriers by over 0.1 eV. VASP, on the same structures, came within 0.02 eV of 18 r²SCAN barriers of closed-shell defects in hosts with a gap, on average, and 0.11 at worst.", "doubts": ["Some of these results are doubtful; see the notes after them."], "migration_barrier_eV": {"r2SCAN": 1.66, "HSE06": 1.7}, "r2SCAN_barrier_is_for_travel": "in all three dimensions", "directions": {"about": "These are r²SCAN's as relaxed, and those by extent count from form A. Directions and planes are in the conventional cell, and stand for their equivalents, which together may span more dimensions than one path does. All but the lowest had a lighter search, and so are upper bounds.", "r2SCAN_barriers_by_extent_of_travel_eV": {"in all three dimensions": 1.66}}, "path": {"about": "Structures and energies here are r²SCAN's as relaxed, before the final single points, and energies count from form A. A letter stands for all of a form's copies by symmetry, and a hop may be taken either way. Up to five of the lowest forms are listed, with those on the path. Other atoms than those named may lie well off their sites.", "forms": {"A": {"r2SCAN_energy_eV": 0.0, "is": "Br 0.7 Å from a site of O, with a displaced O atom 2.7 Å from it. Nearest to the guest are 4 Sc at 2.40 to 2.70 Å and 7 O at 2.71 to 2.94 Å."}, "B": {"r2SCAN_energy_eV": 0.05, "is": "Br 0.7 Å from a site of O, with a displaced O atom 2.6 Å from it. Nearest to the guest are 2 Sc at 2.37 to 2.42 Å, 2 Sc at 2.62 to 2.73 Å and at least 8 O at 2.62 to 2.93 Å."}, "C": {"r2SCAN_energy_eV": 0.16, "is": "Br between the sites, with a displaced O atom 2.8 Å from it. Nearest to the guest are 4 Sc at 2.56 to 2.87 Å and 7 O at 2.80 to 2.99 Å."}, "D": {"r2SCAN_energy_eV": 0.25, "is": "Br between the sites. Nearest to the guest are 3 Sc at 2.48 Å, 3 O at 2.61 Å, 1 Sc at 2.83 Å and 6 O at 2.84 to 3.00 Å."}, "E": {"r2SCAN_energy_eV": 0.73, "is": "Br between the sites. Nearest to the guest are 1 Sc at 2.55 Å, 9 O at 2.72 to 3.11 Å and 3 Sc at 2.77 Å."}}, "hops": [{"hop": 1, "between": ["A", "D"], "largest_moves": "O by 1.8 Å and Br by 1.4 Å", "r2SCAN_energies_along_it_eV": [0.0, 0.14, 0.49, 0.82, 0.58, 0.32, 0.25]}, {"hop": 2, "between": ["A", "B"], "largest_moves": "O by 2.4 Å, O by 2.3 Å and Br by 1.3 Å", "r2SCAN_energies_along_it_eV": [0.0, 0.27, 0.41, 0.73, 1.23, 1.66, 1.44, 1.0, 0.31, 0.05], "is_the_highest": true}, {"hop": 3, "between": ["B", "C"], "largest_moves": "Sc by 0.9 Å and Br by 0.4 Å", "r2SCAN_energies_along_it_eV": [0.05, 0.16, 0.25, 0.21, 0.16]}, {"hop": 4, "between": ["E", "C"], "largest_moves": "O by 1.5 Å and Br by 0.9 Å", "r2SCAN_energies_along_it_eV": [0.73, 0.83, 0.61, 0.34, 0.16]}], "a_sequence_of_hops_that_repeats": [1, 1, 2, 3, 4, 4, 3, 2], "at_the_highest_saddle": "Nearest to the guest are 4 Sc at 2.44 to 2.63 Å and 7 O at 2.66 to 3.02 Å."}, "r2SCAN_as_relaxed_by_sites_in_the_supercell_eV": {"80": 1.49, "320": 1.66, "80, for the larger cell's form and saddle": 1.49}, "structures": {"about": "The cells are the host's r²SCAN ones. The atoms are those within 4.5 Å of the guest, in Å from it, as r²SCAN relaxed them. The saddle needn't lie beside the lowest form.", "space_group": "Ia-3 (206)", "conventional_cell_ang": [[9.835, 0.0, 0.0], [0.0, 9.835, 0.0], [0.0, 0.0, 9.835]], "supercell_ang": [[-9.835, 9.835, 9.835], [9.835, -9.835, 9.835], [9.835, 9.835, -9.835]], "lowest_form": ["Br 0.00 0.00 0.00", "Sc -0.45 -1.56 -1.77", "Sc -0.45 1.67 1.73", "Sc 2.07 -0.92 1.32", "Sc 1.91 1.56 -1.09", "O 0.63 2.62 0.21", "O 1.14 -2.50 0.19", "O 0.72 -0.01 2.76", "O -1.82 2.19 0.16", "O 0.86 -0.15 -2.75", "O -1.69 -2.36 -0.38", "O -1.81 -0.19 -2.31", "O -2.05 0.04 2.36", "O 3.16 -0.06 -0.24", "Sc -2.91 -1.49 1.22", "Sc -3.01 1.29 -1.24", "O 0.67 2.67 -2.34", "Sc -0.51 1.26 -3.40", "Sc -0.45 -3.65 0.86", "Sc -0.73 3.60 -1.05", "O -1.52 -2.65 2.36", "Sc -0.83 -1.10 3.66", "O -3.91 -0.02 0.15", "O 1.15 2.70 2.61", "O 0.67 -2.93 -2.66", "O 3.13 2.63 0.21", "O -2.00 2.54 -2.56", "O 3.41 0.31 2.45", "O -1.68 2.81 2.83", "Sc 2.01 -3.67 -1.21", "O 2.96 -2.37 2.34", "Sc 2.00 1.29 3.77", "Sc 1.99 -1.55 -3.72"], "highest_saddle": ["Br 0.00 0.00 0.00", "Sc -1.16 0.74 2.01", "Sc 1.88 0.66 -1.44", "Sc -0.65 -2.04 -1.36", "Sc 1.63 -1.53 1.40", "O -2.57 0.34 0.63", "O 0.65 -0.69 -2.62", "O -1.27 2.43 0.76", "O 0.24 -0.77 2.86", "O 2.87 -0.76 -0.21", "O 0.40 2.06 -2.14", "O 0.61 -2.95 0.20", "O -2.09 -0.84 -2.17", "O 2.50 1.93 0.16", "O 0.68 1.96 2.55", "Sc -0.88 0.65 -3.22", "Sc -1.14 3.16 -1.06", "O -2.09 -2.88 -0.22", "Sc -3.43 0.53 -1.07", "O -2.36 1.91 -2.33", "O -2.56 -0.75 2.78", "O 2.95 -0.32 2.50", "Sc 1.44 3.41 1.29", "Sc -3.31 -1.93 1.29", "Sc 1.54 0.64 3.82", "Sc 4.00 0.66 0.97", "O 0.21 -3.44 -2.50", "O 0.32 4.33 -0.26", "O -2.18 2.03 3.17", "O 3.12 1.72 -2.54", "Sc -3.25 2.72 1.33", "Sc -0.92 -4.24 0.99", "Sc -1.26 -1.83 3.88"]}, "notes_on_the_results": {"doubts": ["In r²SCAN a form with the displaced host atom further from the guest, or the host further rearranged, lies up to 1.2 eV below the lowest compact form. It isn't the zero here, so the barrier may be too low by that much, or the defect may break up before it travels."]}, "warnings_in_any_run_including_those_set_aside": {"cutoff_below_recommended": "The cutoff of 420 eV is below the recommended 500 eV.", "changed_orbitals": "An atom's p, d or f electrons moved to other orbitals or atoms between two SCF runs.", "neb_end_point": "The first end point is at least 1.028 eV higher than another geometry on the same side of the energy maximum, so the barrier from this end point is underestimated.", "lost_moment": "An atom or the cell lost its initial magnetic moment."}, "run_times": ["a first look at one charge, with several r²SCAN relaxations side by side, in our DFT code (81 atoms): 175 s on 16 vCPUs (AMD EPYC).", "a stretch of the search, which is many r²SCAN relaxations and elastic bands, in our DFT code, 3 runs (81 to 321 atoms): 2,167 to 6,134 s each on 16 vCPUs (AMD EPYC).", "r²SCAN single point, in our DFT code, 2 runs (81 atoms): 18 to 21 s each on 16 vCPUs (AMD EPYC).", "r²SCAN single point, at the higher cutoff and on the finer mesh, in our DFT code, 4 runs (321 atoms): 147 to 192 s each on 16 vCPUs (AMD EPYC).", "relaxations in r²SCAN and then in HSE06, in our DFT code, 3 runs (81 atoms): 64 to 83 s each on 16 vCPUs (AMD EPYC).", "elastic bands in r²SCAN and then in HSE06, with their ends' relaxations, in our DFT code (81 atoms): 443 s on 16 vCPUs (AMD EPYC).", "HSE06 single point, in our DFT code (81 atoms): 52 s on 16 vCPUs (AMD EPYC).", "r²SCAN single points that test a closed shell against spin-polarised states, in our DFT code, 3 runs (81 to 321 atoms): 62 to 332 s each on 16 vCPUs (AMD EPYC)."]}